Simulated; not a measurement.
{"formula": "BaSrCu2", "space_group": "P-6m2", "property": "electric field gradients and quadrupole couplings", "method": {"name": "r²SCAN+rVV10", "program": "dft", "known_error": "In our tests on 74 crystals, 83 quadrupole couplings of various elements lay typically 10% from the measured ones, and within 25% four times in five, though small ones can be far off."}, "notes": ["The gradients are for atoms at rest. Vzz is the tensor's principal value of largest size. A coupling is the size of eQVzz/h, for the isotope's tabulated quadrupole moment Q (Stone, IAEA, INDC(NDS)-0833, 2021). A site's number counts its element's sites in the structure's order."], "caution": "Some of these results are doubtful; see the notes after them.", "values": {"sites": {"Ba": {"Vzz_1e21_V_per_m2": -5.79, "asymmetry": 0.0, "isotope": "137Ba", "quadrupole_coupling_size_MHz": 33.0, "highest_NQR_line_MHz": 16.5}, "Sr": {"Vzz_1e21_V_per_m2": -0.59, "asymmetry": 0.0, "isotope": "87Sr", "quadrupole_coupling_size_MHz": 4.32, "highest_NQR_line_MHz": 0.719}, "Cu1": {"Vzz_1e21_V_per_m2": 4.81, "asymmetry": 0.0, "Vzz_axis": "along c", "isotope": "63Cu", "quadrupole_coupling_size_MHz": 25.6, "highest_NQR_line_MHz": 12.8}, "Cu2": {"Vzz_1e21_V_per_m2": 5.12, "asymmetry": 0.0, "Vzz_axis": "along c", "isotope": "63Cu", "quadrupole_coupling_size_MHz": 27.3, "highest_NQR_line_MHz": 13.6}, "Cu3": {"Vzz_1e21_V_per_m2": 4.69, "asymmetry": 0.0, "Vzz_axis": "along c", "isotope": "63Cu", "quadrupole_coupling_size_MHz": 25.0, "highest_NQR_line_MHz": 12.5}, "Cu4": {"Vzz_1e21_V_per_m2": 5.24, "asymmetry": 0.0, "Vzz_axis": "along c", "isotope": "63Cu", "quadrupole_coupling_size_MHz": 27.9, "highest_NQR_line_MHz": 13.9}}}, "structure": {"cell": {"a": 4.333, "c": 16.05}, "sites": [["Ba", "2g", 0, 0, 0.3682], ["Sr", "2h", "1/3", "2/3", 0.1223], ["Cu", "1a", 0, 0, 0], ["Cu", "1d", "1/3", "2/3", 0.5], ["Cu", "1e", "2/3", "1/3", 0], ["Cu", "1f", "2/3", "1/3", 0.5]], "relaxed_in": "r²SCAN+rVV10", "starting_structure": "a calculated one from the Open Quantum Materials Database"}, "ground_state": {"method": "r²SCAN+rVV10", "program": "dft", "energy_above_hull_meV_per_atom": 5, "magnetic_order": "none"}, "notes_on_the_results": {"notes": ["By Löwdin's projections, Cu1's d orbitals hold 9.79 electrons, and dxy + dx²−y² − (dxz + dyz)/2 − dz² is 0.00, with z along the axis of Vzz; Cu2's d orbitals hold 9.78 electrons, and dxy + dx²−y² − (dxz + dyz)/2 − dz² is +0.01, with z along the axis of Vzz; Cu4's d orbitals hold 9.78 electrons, and dxy + dx²−y² − (dxz + dyz)/2 − dz² is +0.01, with z along the axis of Vzz. These counts move charge from anions to cations, so they compare only between sites with like neighbours, and to about 0.03 electron. A positive imbalance makes Vzz more positive, but uneven p orbitals, which aren't counted, often outweigh it.", "At Ba and Sr, a coarser mesh of k-points may change the gradient by up to a quarter, or by 0.04 × 10²¹ V/m² where it is small."]}, "run_times": {"this_property": ["r²SCAN+rVV10 single point with electric field gradients, 2 runs (8 atoms): 22 s (900 k-points) and 36 s (1,805 k-points) on 16 vCPUs (AMD EPYC).", "r²SCAN+rVV10 single point (8 atoms, 576 k-points): 66 s on 4 vCPUs (AMD EPYC).", "Together these used 20 vCPU-minutes."]}}